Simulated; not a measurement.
{"material": "amorphous BLaO₃ on GaN", "family": "amorphous insulators on GaN and silicon carbide", "design": {"channel": "GaN", "host": "La", "guest": "B", "share": 0.5, "nitrogen": 0}, "what": "one periodic stack of amorphous BLaO₃ and GaN(0001), with two interfaces", "formula": "Ga120La23B23H18N120O78", "method": "Quenched from the melt with the learned potential PET-MAD, and partly relaxed in r²SCAN with the channel's inner planes held. The barriers use this stack's line-up, HSE06 edges for the channel, and dielectric-dependent PBE0 edges for the vibrating glass. The channel is two mirrored halves, whose backs are capped with hydrogen and face each other across a gap.", "check_against_measurements": {"summary": "Barriers for holes were compared with 18 photoemission values from three groups, mostly of simple oxides on GaN. A change of insulator within one group's values was 0.63 eV off, against 1.03 eV for predicting no change, but among the metal oxides alone it was hardly better than predicting no change. Barriers for electrons failed the same check (1.6 eV off, no better than no change), and oxynitrides, the interface's own dipole and the other properties are unchecked.", "properties": {"barrier for holes": {"bar": "missed, with an error in a change of 0.63 eV, where 0.5 was allowed and predicting no change gives 1.03", "least_change_taken_as_resolved": "0.65 eV"}}, "failed": {"barrier for electrons": "an error in a change of 1.63 eV, against a bar of 0.50 and 1.60 for predicting no change"}}, "known_limit": "Against 12 measured cases on GaN and SiC, ten of this method's conduction edges were within about 0.8 eV, as often high as low. MgO's was about 3 eV too low, and that of an oxide of Al and Ti 1.5 eV too high. So a change in the barrier for electrons between insulators was no better than predicting none.", "caveats": ["By our own rule, a cell is partly crystallised if its cations' strongest Bragg peak is over half a perfect crystal's. Glassy ones have 0.15 to 0.4 of it, and some lie between.", "The hybrid's gaps of these glasses can miss those of real films by about 2 eV either way. Silica's is 9.9 eV against a measured 8.9 (Afanas'ev and Stesmans, 2000), and MgO's barriers on GaN are 2.3 eV for holes and 0.1 for electrons, against a measured 1.2 and 2.8 (Supardan and colleagues, 2019)."], "against_photoemission": "This very pair wasn't compared. In the check's La₂O₃ on GaN, the barrier for holes is 0.97 eV below one group's measured value. This design may miss by another amount.", "quench_ps": 14.1, "partly_crystallised": false, "strongest_bragg_peak_of_the_cations": 0.214, "barriers_ev": {"electrons": 2.365, "holes": 1.254}, "r2scan_gap_at_one_k_point_ev": 2.421, "largest_force_left_ev_angstrom": 0.063, "structure_from_learned_potential": {"lattice_angstrom": [[9.567, 5.524, 0.0], [-9.567, 5.524, 0.0], [0.0, 0.0, 46.229]], "sites_fractional": [["Ga", 0.9984, 0.4916, 0.6085], ["Ga", 0.1688, 0.8338, 0.6068], ["Ga", 0.999, 0.9963, 0.6042], ["Ga", 0.1715, 0.3285, 0.6092], ["Ga", 0.3306, 0.6588, 0.6046], ["Ga", 0.3371, 0.1622, 0.6049], ["Ga", 0.5018, 0.498, 0.6053], ["Ga", 0.6621, 0.8255, 0.6072], ["Ga", 0.5034, 0.0012, 0.6036], ["Ga", 0.6659, 0.3263, 0.6063], ["Ga", 0.8365, 0.6628, 0.609], ["Ga", 0.8384, 0.1595, 0.6092], ["N", 0.1643, 0.6622, 0.5942], ["N", 0.3341, 0.9961, 0.5912], ["N", 0.1694, 0.1631, 0.5932], ["N", 0.3326, 0.4945, 0.5921], ["N", 0.4973, 0.8296, 0.5927], ["N", 0.5028, 0.3328, 0.5924], ["N", 0.6711, 0.6642, 0.5933], ["N", 0.8279, 0.9917, 0.5929], ["N", 0.6754, 0.165, 0.5929], ["N", 0.833, 0.4946, 0.5941], ["N", 0.0005, 0.8291, 0.5931], ["N", 0.0031, 0.3264, 0.5944], ["Ga", 0.1658, 0.6659, 0.5511], ["Ga", 0.3328, 0.9993, 0.5497], ["Ga", 0.1673, 0.1672, 0.5507], ["Ga", 0.3326, 0.4984, 0.5503], ["Ga", 0.5, 0.8328, 0.5503], ["Ga", 0.5008, 0.3337, 0.5503], ["Ga", 0.6681, 0.6668, 0.551], ["Ga", 0.8318, 0.9993, 0.5507], ["Ga", 0.6692, 0.1672, 0.5506], ["Ga", 0.8335, 0.4997, 0.5514], ["Ga", 0.9997, 0.8321, 0.5508], ["Ga", 0.0004, 0.3321, 0.5518], ["N", 0.0, 0.5, 0.5369], ["N", 0.1667, 0.8333, 0.5369], ["N", 0.0, 0.0, 0.5369], ["N", 0.1667, 0.3333, 0.5369], ["N", 0.3333, 0.6667, 0.5369], ["N", 0.3333, 0.1667, 0.5369], ["N", 0.5, 0.5, 0.5369], ["N", 0.6667, 0.8333, 0.5369], ["N", 0.5, 0.0, 0.5369], ["N", 0.6667, 0.3333, 0.5369], ["N", 0.8333, 0.6667, 0.5369], ["N", 0.8333, 0.1667, 0.5369], ["Ga", 0.0, 0.5, 0.4946], ["Ga", 0.1667, 0.8333, 0.4946], ["Ga", 0.0, 0.0, 0.4946], ["Ga", 0.1667, 0.3333, 0.4946], ["Ga", 0.3333, 0.6667, 0.4946], ["Ga", 0.3333, 0.1667, 0.4946], ["Ga", 0.5, 0.5, 0.4946], ["Ga", 0.6667, 0.8333, 0.4946], ["Ga", 0.5, 0.0, 0.4946], ["Ga", 0.6667, 0.3333, 0.4946], ["Ga", 0.8333, 0.6667, 0.4946], ["Ga", 0.8333, 0.1667, 0.4946], ["N", 0.1667, 0.6667, 0.4807], ["N", 0.3333, 1.0, 0.4807], ["N", 0.1667, 0.1667, 0.4807], ["N", 0.3333, 0.5, 0.4807], ["N", 0.5, 0.8333, 0.4807], ["N", 0.5, 0.3333, 0.4807], ["N", 0.6667, 0.6667, 0.4807], ["N", 0.8333, 1.0, 0.4807], ["N", 0.6667, 0.1667, 0.4807], ["N", 0.8333, 0.5, 0.4807], ["N", 0.0, 0.8333, 0.4807], ["N", 1.0, 0.3333, 0.4807], ["Ga", 0.1667, 0.6667, 0.4384], ["Ga", 0.3333, 1.0, 0.4384], ["Ga", 0.1667, 0.1667, 0.4384], ["Ga", 0.3333, 0.5, 0.4384], ["Ga", 0.5, 0.8333, 0.4384], ["Ga", 0.5, 0.3333, 0.4384], ["Ga", 0.6667, 0.6667, 0.4384], ["Ga", 0.8333, 1.0, 0.4384], ["Ga", 0.6667, 0.1667, 0.4384], ["Ga", 0.8333, 0.5, 0.4384], ["Ga", 0.0, 0.8333, 0.4384], ["Ga", 1.0, 0.3333, 0.4384], ["N", 0.0, 0.5, 0.4245], ["N", 0.1667, 0.8333, 0.4245], ["N", 0.0, 0.0, 0.4245], ["N", 0.1667, 0.3333, 0.4245], ["N", 0.3333, 0.6667, 0.4245], ["N", 0.3333, 0.1667, 0.4245], ["N", 0.5, 0.5, 0.4245], ["N", 0.6667, 0.8333, 0.4245], ["N", 0.5, 0.0, 0.4245], ["N", 0.6667, 0.3333, 0.4245], ["N", 0.8333, 0.6667, 0.4245], ["N", 0.8333, 0.1667, 0.4245], ["Ga", 0.0, 0.5, 0.3822], ["Ga", 0.1667, 0.8333, 0.3822], ["Ga", 0.0, 0.0, 0.3822], ["Ga", 0.1667, 0.3333, 0.3822], ["Ga", 0.3333, 0.6667, 0.3822], ["Ga", 0.3333, 0.1667, 0.3822], ["Ga", 0.5, 0.5, 0.3822], ["Ga", 0.6667, 0.8333, 0.3822], ["Ga", 0.5, 0.0, 0.3822], ["Ga", 0.6667, 0.3333, 0.3822], ["Ga", 0.8333, 0.6667, 0.3822], ["Ga", 0.8333, 0.1667, 0.3822], ["N", 0.1667, 0.6667, 0.3684], ["N", 0.3333, 1.0, 0.3684], ["N", 0.1667, 0.1667, 0.3684], ["N", 0.3333, 0.5, 0.3684], ["N", 0.5, 0.8333, 0.3684], ["N", 0.5, 0.3333, 0.3684], ["N", 0.6667, 0.6667, 0.3684], ["N", 0.8333, 1.0, 0.3684], ["N", 0.6667, 0.1667, 0.3684], ["N", 0.8333, 0.5, 0.3684], ["N", 0.0, 0.8333, 0.3684], ["N", 1.0, 0.3333, 0.3684], ["H", 0.3333, 1.0, 0.3463], ["H", 0.1667, 0.1667, 0.3463], ["H", 0.3333, 0.5, 0.3463], ["H", 0.5, 0.8333, 0.3463], ["H", 0.6667, 0.6667, 0.3463], ["H", 0.6667, 0.1667, 0.3463], ["H", 0.8333, 0.5, 0.3463], ["H", 0.0, 0.8333, 0.3463], ["H", 1.0, 0.3333, 0.3463], ["Ga", 0.9998, 0.4979, 0.0], ["Ga", 0.1661, 0.8343, 0.0001], ["Ga", 0.9987, 0.9984, 0.9994], ["Ga", 0.162, 0.3305, 0.9996], ["Ga", 0.3352, 0.67, 0.0026], ["Ga", 0.3321, 0.1675, 0.9995], ["Ga", 0.5088, 0.4992, 0.9997], ["Ga", 0.6667, 0.8384, 0.9982], ["Ga", 0.494, 0.9941, 0.005], ["Ga", 0.6647, 0.3319, 0.0009], ["Ga", 0.8342, 0.6681, 0.0013], ["Ga", 0.8388, 0.1712, 0.001], ["N", 0.1648, 0.667, 0.0138], ["N", 0.3286, 0.001, 0.0147], ["N", 0.1635, 0.1654, 0.0132], ["N", 0.3363, 0.4984, 0.0113], ["N", 0.502, 0.8313, 0.0161], ["N", 0.4986, 0.3308, 0.0147], ["N", 0.6685, 0.6717, 0.0134], ["N", 0.8351, 0.0021, 0.0132], ["N", 0.6662, 0.1649, 0.0134], ["N", 0.8331, 0.4997, 0.0135], ["N", 0.0006, 0.8346, 0.015], ["N", 0.0016, 0.3357, 0.0157], ["Ga", 0.1657, 0.6668, 0.0563], ["Ga", 0.3315, 0.0003, 0.0568], ["Ga", 0.1658, 0.1661, 0.0557], ["Ga", 0.3338, 0.499, 0.0555], ["Ga", 0.5012, 0.8326, 0.0574], ["Ga", 0.4995, 0.3328, 0.0564], ["Ga", 0.667, 0.6679, 0.0558], ["Ga", 0.8337, 0.9998, 0.0558], ["Ga", 0.6676, 0.1673, 0.0564], ["Ga", 0.8338, 0.5003, 0.0561], ["Ga", 0.0003, 0.834, 0.0566], ["Ga", 0.0005, 0.3338, 0.0569], ["N", 0.0, 0.5, 0.07], ["N", 0.1667, 0.8333, 0.07], ["N", 0.0, 0.0, 0.07], ["N", 0.1667, 0.3333, 0.07], ["N", 0.3333, 0.6667, 0.07], ["N", 0.3333, 0.1667, 0.07], ["N", 0.5, 0.5, 0.07], ["N", 0.6667, 0.8333, 0.07], ["N", 0.5, 0.0, 0.07], ["N", 0.6667, 0.3333, 0.07], ["N", 0.8333, 0.6667, 0.07], ["N", 0.8333, 0.1667, 0.07], ["Ga", 0.0, 0.5, 0.1124], ["Ga", 0.1667, 0.8333, 0.1124], ["Ga", 0.0, 0.0, 0.1124], ["Ga", 0.1667, 0.3333, 0.1124], ["Ga", 0.3333, 0.6667, 0.1124], ["Ga", 0.3333, 0.1667, 0.1124], ["Ga", 0.5, 0.5, 0.1124], ["Ga", 0.6667, 0.8333, 0.1124], ["Ga", 0.5, 0.0, 0.1124], ["Ga", 0.6667, 0.3333, 0.1124], ["Ga", 0.8333, 0.6667, 0.1124], ["Ga", 0.8333, 0.1667, 0.1124], ["N", 0.1667, 0.6667, 0.1262], ["N", 0.3333, 1.0, 0.1262], ["N", 0.1667, 0.1667, 0.1262], ["N", 0.3333, 0.5, 0.1262], ["N", 0.5, 0.8333, 0.1262], ["N", 0.5, 0.3333, 0.1262], ["N", 0.6667, 0.6667, 0.1262], ["N", 0.8333, 1.0, 0.1262], ["N", 0.6667, 0.1667, 0.1262], ["N", 0.8333, 0.5, 0.1262], ["N", 0.0, 0.8333, 0.1262], ["N", 1.0, 0.3333, 0.1262], ["Ga", 0.1667, 0.6667, 0.1685], ["Ga", 0.3333, 1.0, 0.1685], ["Ga", 0.1667, 0.1667, 0.1685], ["Ga", 0.3333, 0.5, 0.1685], ["Ga", 0.5, 0.8333, 0.1685], ["Ga", 0.5, 0.3333, 0.1685], ["Ga", 0.6667, 0.6667, 0.1685], ["Ga", 0.8333, 1.0, 0.1685], ["Ga", 0.6667, 0.1667, 0.1685], ["Ga", 0.8333, 0.5, 0.1685], ["Ga", 0.0, 0.8333, 0.1685], ["Ga", 1.0, 0.3333, 0.1685], ["N", 0.0, 0.5, 0.1824], ["N", 0.1667, 0.8333, 0.1824], ["N", 0.0, 0.0, 0.1824], ["N", 0.1667, 0.3333, 0.1824], ["N", 0.3333, 0.6667, 0.1824], ["N", 0.3333, 0.1667, 0.1824], ["N", 0.5, 0.5, 0.1824], ["N", 0.6667, 0.8333, 0.1824], ["N", 0.5, 0.0, 0.1824], ["N", 0.6667, 0.3333, 0.1824], ["N", 0.8333, 0.6667, 0.1824], ["N", 0.8333, 0.1667, 0.1824], ["Ga", 0.0, 0.5, 0.2247], ["Ga", 0.1667, 0.8333, 0.2247], ["Ga", 0.0, 0.0, 0.2247], ["Ga", 0.1667, 0.3333, 0.2247], ["Ga", 0.3333, 0.6667, 0.2247], ["Ga", 0.3333, 0.1667, 0.2247], ["Ga", 0.5, 0.5, 0.2247], ["Ga", 0.6667, 0.8333, 0.2247], ["Ga", 0.5, 0.0, 0.2247], ["Ga", 0.6667, 0.3333, 0.2247], ["Ga", 0.8333, 0.6667, 0.2247], ["Ga", 0.8333, 0.1667, 0.2247], ["N", 0.1667, 0.6667, 0.2386], ["N", 0.3333, 1.0, 0.2386], ["N", 0.1667, 0.1667, 0.2386], ["N", 0.3333, 0.5, 0.2386], ["N", 0.5, 0.8333, 0.2386], ["N", 0.5, 0.3333, 0.2386], ["N", 0.6667, 0.6667, 0.2386], ["N", 0.8333, 1.0, 0.2386], ["N", 0.6667, 0.1667, 0.2386], ["N", 0.8333, 0.5, 0.2386], ["N", 0.0, 0.8333, 0.2386], ["N", 1.0, 0.3333, 0.2386], ["H", 0.3333, 1.0, 0.2606], ["H", 0.1667, 0.1667, 0.2606], ["H", 0.3333, 0.5, 0.2606], ["H", 0.5, 0.8333, 0.2606], ["H", 0.6667, 0.6667, 0.2606], ["H", 0.6667, 0.1667, 0.2606], ["H", 0.8333, 0.5, 0.2606], ["H", 0.0, 0.8333, 0.2606], ["H", 1.0, 0.3333, 0.2606], ["B", 0.5047, 0.1566, 0.6533], ["La", 0.9074, 0.5029, 0.9124], ["O", 0.0758, 0.088, 0.7494], ["O", 0.9673, 0.2194, 0.7648], ["B", 0.931, 0.7676, 0.876], ["B", 0.1911, 0.6501, 0.8718], ["O", 0.7513, 0.9262, 0.7551], ["O", 0.6652, 0.8628, 0.9591], ["O", 0.8572, 0.6585, 0.6485], ["O", 0.3517, 0.6434, 0.6466], ["La", 0.6438, 0.0728, 0.9337], ["O", 0.6024, 0.4507, 0.6975], ["O", 0.0009, 0.4659, 0.9606], ["O", 0.8384, 0.4466, 0.8189], ["O", 0.3839, 0.1692, 0.6436], ["O", 0.7621, 0.9827, 0.9028], ["La", 0.8371, 0.1183, 0.7205], ["O", 0.9044, 0.6075, 0.7822], ["O", 0.3164, 0.4987, 0.8775], ["La", 0.1312, 0.4424, 0.6817], ["O", 0.108, 0.0089, 0.887], ["O", 0.4205, 0.55, 0.8089], ["O", 0.1055, 0.2405, 0.7096], ["O", 0.5035, 0.0307, 0.6433], ["B", 0.0022, 0.8319, 0.9586], ["La", 0.0087, 0.8439, 0.6785], ["O", 0.0282, 0.7788, 0.8559], ["La", 0.3609, 0.3065, 0.6794], ["La", 0.0444, 0.1431, 0.9089], ["La", 0.6341, 0.7059, 0.8338], ["B", 0.4405, 0.5299, 0.7265], ["O", 0.1193, 0.3266, 0.9603], ["O", 0.5445, 0.5284, 0.8698], ["B", 0.8015, 0.5275, 0.8018], ["O", 0.6402, 0.8991, 0.8565], ["B", 0.4004, 0.8338, 0.9503], ["O", 0.6357, 0.2863, 0.6465], ["B", 0.6, 0.2561, 0.7455], ["O", 0.8172, 0.886, 0.8013], ["O", 0.1638, 0.6364, 0.7407], ["O", 0.5743, 0.5069, 0.9619], ["O", 0.8727, 0.9833, 0.6874], ["O", 0.3145, 0.2855, 0.9148], ["La", 0.2364, 0.9067, 0.8984], ["La", 0.8116, 0.4604, 0.6776], ["O", 0.9955, 0.3382, 0.9194], ["O", 0.4929, 0.6212, 0.9113], ["O", 0.1597, 0.6463, 0.9012], ["O", 0.1474, 0.5248, 0.7947], ["B", 0.1222, 0.7044, 0.7222], ["O", 0.9899, 0.9517, 0.9584], ["O", 0.7729, 0.4071, 0.8692], ["O", 0.1856, 0.8552, 0.6465], ["O", 0.9216, 0.3627, 0.711], ["O", 0.0884, 0.8031, 0.7315], ["B", 0.5062, 0.0853, 0.7101], ["B", 0.6687, 0.5734, 0.7122], ["O", 0.8532, 0.1226, 0.6492], ["B", 0.4851, 0.6489, 0.6478], ["O", 0.1047, 0.54, 0.8549], ["O", 0.4544, 0.9564, 0.9663], ["O", 0.4812, 0.1376, 0.6854], ["B", 0.8984, 0.0356, 0.6596], ["B", 0.99, 0.3311, 0.9511], ["La", 0.2594, 0.523, 0.9269], ["O", 0.3846, 0.1281, 0.8024], ["O", 0.3199, 0.1958, 0.9612], ["B", 0.3491, 0.2068, 0.9326], ["O", 0.0828, 0.891, 0.7928], ["La", 0.5172, 0.3043, 0.88], ["O", 0.3589, 0.2723, 0.8364], ["B", 0.0599, 0.1759, 0.7713], ["B", 0.3593, 0.1512, 0.8302], ["O", 0.3695, 0.4635, 0.7509], ["B", 0.629, 0.434, 0.948], ["La", 0.7243, 0.7461, 0.925], ["O", 0.5993, 0.7798, 0.6461], ["O", 0.8626, 0.2047, 0.9612], ["La", 0.3514, 0.8395, 0.6715], ["O", 0.9373, 0.7284, 0.904], ["O", 0.1166, 0.6796, 0.6929], ["O", 0.1958, 0.3248, 0.6486], ["O", 0.6328, 0.2386, 0.8344], ["O", 0.5894, 0.6109, 0.7298], ["O", 0.6193, 0.0682, 0.883], ["O", 0.8776, 0.7029, 0.9612], ["B", 0.6787, 0.9837, 0.8803], ["O", 0.6679, 0.4668, 0.9197], ["O", 0.9886, 0.4664, 0.6477], ["La", 0.2781, 0.9859, 0.7613], ["O", 0.4135, 0.1386, 0.9192], ["O", 0.1344, 0.2021, 0.7956], ["O", 0.1296, 0.8379, 0.9597], ["O", 0.7018, 0.3524, 0.7617], ["O", 0.6587, 0.3379, 0.9607], ["O", 0.3284, 0.8449, 0.7936], ["La", 0.1879, 0.394, 0.834], ["La", 0.5025, 0.9839, 0.8318], ["O", 0.3467, 0.0611, 0.8522], ["O", 0.4626, 0.2224, 0.746], ["La", 0.1108, 0.7037, 0.8173], ["O", 0.4903, 0.5275, 0.6453], ["O", 0.6295, 0.1716, 0.726], ["O", 0.1912, 0.0806, 0.7065], ["O", 0.6891, 0.5431, 0.8064], ["O", 0.3762, 0.5274, 0.7015], ["O", 0.5921, 0.8623, 0.7958], ["La", 0.4635, 0.3736, 0.787], ["B", 0.7486, 0.3586, 0.8416], ["O", 0.337, 0.7031, 0.963], ["La", 0.8989, 0.8029, 0.76], ["La", 0.9568, 0.431, 0.7617], ["B", 0.72, 0.9002, 0.7838], ["O", 0.4178, 0.8532, 0.9217], ["O", 0.4219, 0.9515, 0.7188], ["La", 0.3646, 0.6679, 0.7736], ["La", 0.0338, 0.0028, 0.8369], ["B", 0.1257, 0.1385, 0.7205], ["O", 0.8122, 0.6548, 0.7126], ["B", 0.4519, 0.5477, 0.8858], ["O", 0.979, 0.9938, 0.644], ["O", 0.8305, 0.7985, 0.8678], ["O", 0.2905, 0.7762, 0.8595], ["O", 0.0383, 0.1887, 0.8593]]}, "structure_after_r2scan": {"lattice_angstrom": [[9.567, 5.524, 0.0], [-9.567, 5.524, 0.0], [0.0, 0.0, 46.229]], "sites_fractional": [["Ga", 0.9984, 0.4928, 0.6086], ["Ga", 0.1678, 0.8364, 0.6068], ["Ga", 0.999, 0.9984, 0.6043], ["Ga", 0.1714, 0.331, 0.6095], ["Ga", 0.3313, 0.6616, 0.6052], ["Ga", 0.3371, 0.1641, 0.605], ["Ga", 0.5016, 0.5, 0.6056], ["Ga", 0.6632, 0.8276, 0.6072], ["Ga", 0.5034, 0.0027, 0.6039], ["Ga", 0.6659, 0.3279, 0.6062], ["Ga", 0.8363, 0.6645, 0.6087], ["Ga", 0.8379, 0.161, 0.6092], ["N", 0.1648, 0.6644, 0.5944], ["N", 0.3345, 0.9983, 0.5912], ["N", 0.1697, 0.1652, 0.5933], ["N", 0.3328, 0.4972, 0.5922], ["N", 0.4981, 0.8316, 0.5927], ["N", 0.5029, 0.3349, 0.5923], ["N", 0.6708, 0.6657, 0.5932], ["N", 0.8282, 0.9936, 0.5928], ["N", 0.6752, 0.1663, 0.5928], ["N", 0.8333, 0.4961, 0.5939], ["N", 1.0, 0.8312, 0.5929], ["N", 0.0028, 0.3276, 0.5943], ["Ga", 0.1659, 0.6662, 0.5513], ["Ga", 0.3329, 0.9995, 0.5499], ["Ga", 0.1674, 0.1676, 0.5509], ["Ga", 0.3325, 0.4988, 0.5505], ["Ga", 0.5, 0.8331, 0.5505], ["Ga", 0.5008, 0.3342, 0.5504], ["Ga", 0.6681, 0.6669, 0.5511], ["Ga", 0.8317, 0.9994, 0.5508], ["Ga", 0.6691, 0.1673, 0.5507], ["Ga", 0.8336, 0.4999, 0.5515], ["Ga", 0.9996, 0.8324, 0.5508], ["Ga", 0.0005, 0.3322, 0.5519], ["N", 0.0, 0.5, 0.5369], ["N", 0.1667, 0.8333, 0.5369], ["N", 0.0, 0.0, 0.5369], ["N", 0.1667, 0.3333, 0.5369], ["N", 0.3333, 0.6667, 0.5369], ["N", 0.3333, 0.1667, 0.5369], ["N", 0.5, 0.5, 0.5369], ["N", 0.6667, 0.8333, 0.5369], ["N", 0.5, 0.0, 0.5369], ["N", 0.6667, 0.3333, 0.5369], ["N", 0.8333, 0.6667, 0.5369], ["N", 0.8333, 0.1667, 0.5369], ["Ga", 0.0, 0.5, 0.4946], ["Ga", 0.1667, 0.8333, 0.4946], ["Ga", 0.0, 0.0, 0.4946], ["Ga", 0.1667, 0.3333, 0.4946], ["Ga", 0.3333, 0.6667, 0.4946], ["Ga", 0.3333, 0.1667, 0.4946], ["Ga", 0.5, 0.5, 0.4946], ["Ga", 0.6667, 0.8333, 0.4946], ["Ga", 0.5, 0.0, 0.4946], ["Ga", 0.6667, 0.3333, 0.4946], ["Ga", 0.8333, 0.6667, 0.4946], ["Ga", 0.8333, 0.1667, 0.4946], ["N", 0.1667, 0.6667, 0.4807], ["N", 0.3333, 1.0, 0.4807], ["N", 0.1667, 0.1667, 0.4807], ["N", 0.3333, 0.5, 0.4807], ["N", 0.5, 0.8333, 0.4807], ["N", 0.5, 0.3333, 0.4807], ["N", 0.6667, 0.6667, 0.4807], ["N", 0.8333, 1.0, 0.4807], ["N", 0.6667, 0.1667, 0.4807], ["N", 0.8333, 0.5, 0.4807], ["N", 0.0, 0.8333, 0.4807], ["N", 1.0, 0.3333, 0.4807], ["Ga", 0.1667, 0.6667, 0.4384], ["Ga", 0.3333, 1.0, 0.4384], ["Ga", 0.1667, 0.1667, 0.4384], ["Ga", 0.3333, 0.5, 0.4384], ["Ga", 0.5, 0.8333, 0.4384], ["Ga", 0.5, 0.3333, 0.4384], ["Ga", 0.6667, 0.6667, 0.4384], ["Ga", 0.8333, 1.0, 0.4384], ["Ga", 0.6667, 0.1667, 0.4384], ["Ga", 0.8333, 0.5, 0.4384], ["Ga", 0.0, 0.8333, 0.4384], ["Ga", 1.0, 0.3333, 0.4384], ["N", 0.0, 0.5, 0.4245], ["N", 0.1667, 0.8333, 0.4245], ["N", 0.0, 0.0, 0.4245], ["N", 0.1667, 0.3333, 0.4245], ["N", 0.3333, 0.6667, 0.4245], ["N", 0.3333, 0.1667, 0.4245], ["N", 0.5, 0.5, 0.4245], ["N", 0.6667, 0.8333, 0.4245], ["N", 0.5, 0.0, 0.4245], ["N", 0.6667, 0.3333, 0.4245], ["N", 0.8333, 0.6667, 0.4245], ["N", 0.8333, 0.1667, 0.4245], ["Ga", 0.0, 0.5, 0.3822], ["Ga", 0.1667, 0.8333, 0.3822], ["Ga", 0.0, 0.0, 0.3822], ["Ga", 0.1667, 0.3333, 0.3822], ["Ga", 0.3333, 0.6667, 0.3822], ["Ga", 0.3333, 0.1667, 0.3822], ["Ga", 0.5, 0.5, 0.3822], ["Ga", 0.6667, 0.8333, 0.3822], ["Ga", 0.5, 0.0, 0.3822], ["Ga", 0.6667, 0.3333, 0.3822], ["Ga", 0.8333, 0.6667, 0.3822], ["Ga", 0.8333, 0.1667, 0.3822], ["N", 0.1667, 0.6667, 0.3684], ["N", 0.3333, 1.0, 0.3684], ["N", 0.1667, 0.1667, 0.3684], ["N", 0.3333, 0.5, 0.3684], ["N", 0.5, 0.8333, 0.3684], ["N", 0.5, 0.3333, 0.3684], ["N", 0.6667, 0.6667, 0.3684], ["N", 0.8333, 1.0, 0.3684], ["N", 0.6667, 0.1667, 0.3684], ["N", 0.8333, 0.5, 0.3684], ["N", 0.0, 0.8333, 0.3684], ["N", 1.0, 0.3333, 0.3684], ["H", 0.3333, 1.0, 0.3463], ["H", 0.1667, 0.1667, 0.3463], ["H", 0.3333, 0.5, 0.3463], ["H", 0.5, 0.8333, 0.3463], ["H", 0.6667, 0.6667, 0.3463], ["H", 0.6667, 0.1667, 0.3463], ["H", 0.8333, 0.5, 0.3463], ["H", 0.0, 0.8333, 0.3463], ["H", 1.0, 0.3333, 0.3463], ["Ga", 0.9989, 0.5008, 0.0001], ["Ga", 0.1648, 0.8362, 0.9996], ["Ga", 0.9976, 0.0003, 0.999], ["Ga", 0.1602, 0.333, 0.9983], ["Ga", 0.3357, 0.674, 0.0021], ["Ga", 0.3312, 0.1699, 0.9993], ["Ga", 0.5073, 0.5013, 0.9998], ["Ga", 0.6663, 0.839, 0.9986], ["Ga", 0.4951, 0.9973, 0.0049], ["Ga", 0.6642, 0.3348, 0.0004], ["Ga", 0.8332, 0.67, 0.0008], ["Ga", 0.8371, 0.1731, 0.0003], ["N", 0.1647, 0.6696, 0.0137], ["N", 0.328, 0.0025, 0.0143], ["N", 0.1626, 0.1683, 0.0128], ["N", 0.3348, 0.501, 0.0111], ["N", 0.5019, 0.8341, 0.0162], ["N", 0.4979, 0.3325, 0.0146], ["N", 0.6682, 0.6724, 0.0138], ["N", 0.8349, 0.005, 0.0132], ["N", 0.6661, 0.1683, 0.0135], ["N", 0.8322, 0.5021, 0.0135], ["N", 0.9997, 0.8364, 0.0148], ["N", 0.0007, 0.3375, 0.0153], ["Ga", 0.1657, 0.6672, 0.0561], ["Ga", 0.3311, 0.0004, 0.0564], ["Ga", 0.1655, 0.1667, 0.0554], ["Ga", 0.3333, 0.4992, 0.0552], ["Ga", 0.5011, 0.8329, 0.0573], ["Ga", 0.4995, 0.3329, 0.0563], ["Ga", 0.6672, 0.668, 0.0559], ["Ga", 0.8338, 0.0005, 0.0555], ["Ga", 0.6677, 0.1678, 0.0562], ["Ga", 0.8335, 0.5006, 0.0559], ["Ga", 0.0001, 0.8341, 0.0563], ["Ga", 0.0004, 0.3339, 0.0565], ["N", 0.0, 0.5, 0.07], ["N", 0.1667, 0.8333, 0.07], ["N", 0.0, 0.0, 0.07], ["N", 0.1667, 0.3333, 0.07], ["N", 0.3333, 0.6667, 0.07], ["N", 0.3333, 0.1667, 0.07], ["N", 0.5, 0.5, 0.07], ["N", 0.6667, 0.8333, 0.07], ["N", 0.5, 0.0, 0.07], ["N", 0.6667, 0.3333, 0.07], ["N", 0.8333, 0.6667, 0.07], ["N", 0.8333, 0.1667, 0.07], ["Ga", 0.0, 0.5, 0.1124], ["Ga", 0.1667, 0.8333, 0.1124], ["Ga", 0.0, 0.0, 0.1124], ["Ga", 0.1667, 0.3333, 0.1124], ["Ga", 0.3333, 0.6667, 0.1124], ["Ga", 0.3333, 0.1667, 0.1124], ["Ga", 0.5, 0.5, 0.1124], ["Ga", 0.6667, 0.8333, 0.1124], ["Ga", 0.5, 0.0, 0.1124], ["Ga", 0.6667, 0.3333, 0.1124], ["Ga", 0.8333, 0.6667, 0.1124], ["Ga", 0.8333, 0.1667, 0.1124], ["N", 0.1667, 0.6667, 0.1262], ["N", 0.3333, 1.0, 0.1262], ["N", 0.1667, 0.1667, 0.1262], ["N", 0.3333, 0.5, 0.1262], ["N", 0.5, 0.8333, 0.1262], ["N", 0.5, 0.3333, 0.1262], ["N", 0.6667, 0.6667, 0.1262], ["N", 0.8333, 1.0, 0.1262], ["N", 0.6667, 0.1667, 0.1262], ["N", 0.8333, 0.5, 0.1262], ["N", 0.0, 0.8333, 0.1262], ["N", 1.0, 0.3333, 0.1262], ["Ga", 0.1667, 0.6667, 0.1685], ["Ga", 0.3333, 1.0, 0.1685], ["Ga", 0.1667, 0.1667, 0.1685], ["Ga", 0.3333, 0.5, 0.1685], ["Ga", 0.5, 0.8333, 0.1685], ["Ga", 0.5, 0.3333, 0.1685], ["Ga", 0.6667, 0.6667, 0.1685], ["Ga", 0.8333, 1.0, 0.1685], ["Ga", 0.6667, 0.1667, 0.1685], ["Ga", 0.8333, 0.5, 0.1685], ["Ga", 0.0, 0.8333, 0.1685], ["Ga", 1.0, 0.3333, 0.1685], ["N", 0.0, 0.5, 0.1824], ["N", 0.1667, 0.8333, 0.1824], ["N", 0.0, 0.0, 0.1824], ["N", 0.1667, 0.3333, 0.1824], ["N", 0.3333, 0.6667, 0.1824], ["N", 0.3333, 0.1667, 0.1824], ["N", 0.5, 0.5, 0.1824], ["N", 0.6667, 0.8333, 0.1824], ["N", 0.5, 0.0, 0.1824], ["N", 0.6667, 0.3333, 0.1824], ["N", 0.8333, 0.6667, 0.1824], ["N", 0.8333, 0.1667, 0.1824], ["Ga", 0.0, 0.5, 0.2247], ["Ga", 0.1667, 0.8333, 0.2247], ["Ga", 0.0, 0.0, 0.2247], ["Ga", 0.1667, 0.3333, 0.2247], ["Ga", 0.3333, 0.6667, 0.2247], ["Ga", 0.3333, 0.1667, 0.2247], ["Ga", 0.5, 0.5, 0.2247], ["Ga", 0.6667, 0.8333, 0.2247], ["Ga", 0.5, 0.0, 0.2247], ["Ga", 0.6667, 0.3333, 0.2247], ["Ga", 0.8333, 0.6667, 0.2247], ["Ga", 0.8333, 0.1667, 0.2247], ["N", 0.1667, 0.6667, 0.2386], ["N", 0.3333, 1.0, 0.2386], ["N", 0.1667, 0.1667, 0.2386], ["N", 0.3333, 0.5, 0.2386], ["N", 0.5, 0.8333, 0.2386], ["N", 0.5, 0.3333, 0.2386], ["N", 0.6667, 0.6667, 0.2386], ["N", 0.8333, 1.0, 0.2386], ["N", 0.6667, 0.1667, 0.2386], ["N", 0.8333, 0.5, 0.2386], ["N", 0.0, 0.8333, 0.2386], ["N", 1.0, 0.3333, 0.2386], ["H", 0.3333, 1.0, 0.2606], ["H", 0.1667, 0.1667, 0.2606], ["H", 0.3333, 0.5, 0.2606], ["H", 0.5, 0.8333, 0.2606], ["H", 0.6667, 0.6667, 0.2606], ["H", 0.6667, 0.1667, 0.2606], ["H", 0.8333, 0.5, 0.2606], ["H", 0.0, 0.8333, 0.2606], ["H", 1.0, 0.3333, 0.2606], ["B", 0.5048, 0.1618, 0.6533], ["La", 0.9023, 0.5187, 0.9126], ["O", 0.0636, 0.091, 0.7487], ["O", 0.9542, 0.2218, 0.7636], ["B", 0.9259, 0.7818, 0.8751], ["B", 0.1874, 0.665, 0.8707], ["O", 0.7375, 0.9302, 0.7534], ["O", 0.6637, 0.8569, 0.96], ["O", 0.8559, 0.6614, 0.648], ["O", 0.3567, 0.6548, 0.6471], ["La", 0.6354, 0.1023, 0.9315], ["O", 0.5987, 0.4538, 0.6971], ["O", 0.9973, 0.475, 0.9605], ["O", 0.8303, 0.4696, 0.8196], ["O", 0.3851, 0.1765, 0.6436], ["O", 0.7486, 0.9991, 0.9021], ["La", 0.8289, 0.1206, 0.7194], ["O", 0.9049, 0.614, 0.7801], ["O", 0.3086, 0.5073, 0.8777], ["La", 0.1314, 0.4507, 0.6826], ["O", 0.0977, 0.0165, 0.8877], ["O", 0.4171, 0.5642, 0.8081], ["O", 0.1056, 0.2485, 0.7092], ["O", 0.5013, 0.0341, 0.6433], ["B", 0.9993, 0.8342, 0.9583], ["La", 0.0002, 0.8451, 0.6789], ["O", 0.025, 0.7929, 0.8556], ["La", 0.3576, 0.3091, 0.6802], ["La", 0.0407, 0.1585, 0.9076], ["La", 0.6272, 0.7234, 0.8332], ["B", 0.4391, 0.5366, 0.7267], ["O", 0.1144, 0.3352, 0.9592], ["O", 0.54, 0.5452, 0.8693], ["B", 0.8001, 0.5459, 0.8001], ["O", 0.6281, 0.9144, 0.8557], ["B", 0.4063, 0.8455, 0.9499], ["O", 0.6369, 0.2891, 0.6461], ["B", 0.5918, 0.2643, 0.7456], ["O", 0.8095, 0.903, 0.8], ["O", 0.1587, 0.6364, 0.7384], ["O", 0.5691, 0.5097, 0.9621], ["O", 0.8719, 0.9878, 0.6874], ["O", 0.3101, 0.2895, 0.915], ["La", 0.2314, 0.9192, 0.8975], ["La", 0.8097, 0.4637, 0.6774], ["O", 0.984, 0.3479, 0.9191], ["O", 0.4842, 0.6276, 0.9118], ["O", 0.1533, 0.6597, 0.9], ["O", 0.1392, 0.532, 0.7936], ["B", 0.1151, 0.7087, 0.7215], ["O", 0.9883, 0.9543, 0.9585], ["O", 0.7671, 0.4195, 0.8698], ["O", 0.1819, 0.8638, 0.6461], ["O", 0.9158, 0.3662, 0.7102], ["O", 0.0795, 0.804, 0.7319], ["B", 0.5008, 0.0915, 0.7107], ["B", 0.6653, 0.5761, 0.7119], ["O", 0.848, 0.1227, 0.649], ["B", 0.4882, 0.6549, 0.6482], ["O", 0.1054, 0.5544, 0.8536], ["O", 0.4649, 0.9683, 0.966], ["O", 0.482, 0.1444, 0.6854], ["B", 0.8968, 0.0388, 0.6595], ["B", 0.9827, 0.3396, 0.9506], ["La", 0.2515, 0.539, 0.9263], ["O", 0.3722, 0.1385, 0.8019], ["O", 0.3182, 0.1972, 0.9612], ["B", 0.3481, 0.2133, 0.9326], ["O", 0.068, 0.897, 0.7923], ["La", 0.5085, 0.3178, 0.8792], ["O", 0.3525, 0.2892, 0.8353], ["B", 0.0475, 0.1795, 0.7705], ["B", 0.3507, 0.1665, 0.8297], ["O", 0.3656, 0.4723, 0.7508], ["B", 0.6242, 0.4394, 0.9479], ["La", 0.7181, 0.7563, 0.9243], ["O", 0.6053, 0.7834, 0.646], ["O", 0.8557, 0.2132, 0.9608], ["La", 0.344, 0.8478, 0.6719], ["O", 0.9281, 0.7402, 0.9032], ["O", 0.1075, 0.6867, 0.692], ["O", 0.1944, 0.3317, 0.6488], ["O", 0.6183, 0.2657, 0.8336], ["O", 0.5879, 0.6125, 0.7302], ["O", 0.6075, 0.0854, 0.8815], ["O", 0.8745, 0.7049, 0.9606], ["B", 0.6659, 0.999, 0.8795], ["O", 0.6612, 0.4724, 0.9196], ["O", 0.9881, 0.4682, 0.6476], ["La", 0.2634, 0.9974, 0.7608], ["O", 0.4183, 0.1508, 0.9189], ["O", 0.1213, 0.2073, 0.7949], ["O", 0.1265, 0.8394, 0.9594], ["O", 0.6917, 0.3619, 0.7621], ["O", 0.6571, 0.3433, 0.9602], ["O", 0.3168, 0.8553, 0.7925], ["La", 0.1862, 0.4058, 0.8328], ["La", 0.4925, 0.9997, 0.8303], ["O", 0.338, 0.0777, 0.852], ["O", 0.4546, 0.2319, 0.7452], ["La", 0.1025, 0.7133, 0.8167], ["O", 0.4888, 0.5312, 0.6452], ["O", 0.6221, 0.1775, 0.7271], ["O", 0.1854, 0.0834, 0.7069], ["O", 0.6945, 0.5753, 0.8023], ["O", 0.3787, 0.5354, 0.7011], ["O", 0.5837, 0.8785, 0.7946], ["La", 0.4673, 0.3891, 0.7863], ["B", 0.7389, 0.3798, 0.8417], ["O", 0.3402, 0.7146, 0.9629], ["La", 0.8821, 0.8021, 0.7603], ["La", 0.9516, 0.4366, 0.7608], ["B", 0.7102, 0.9121, 0.7825], ["O", 0.4153, 0.8642, 0.9213], ["O", 0.413, 0.9579, 0.719], ["La", 0.3568, 0.6787, 0.7728], ["La", 0.0254, 0.0135, 0.8355], ["B", 0.1193, 0.1428, 0.7203], ["O", 0.8083, 0.6592, 0.7116], ["B", 0.4447, 0.5588, 0.8858], ["O", 0.978, 0.9977, 0.6439], ["O", 0.8258, 0.8121, 0.866], ["O", 0.2859, 0.7924, 0.8587], ["O", 0.038, 0.2018, 0.8585]]}, "definitions": "The barrier for holes is the channel's valence edge less the insulator's, and that for electrons is the insulator's conduction edge less the channel's. By our own rule, the glass's valence edge passes over one filled level for every 20 anions, which in oxides usually puts it 0.2 to 0.7 eV under the highest, and with nitrogen can put it further. Its conduction edge passes over up to as many empty levels that are spread over fewer than ten atoms.", "run_times": ["r²SCAN and HSE06 on the channel's crystal (4 atoms): 11 s on 16 vCPUs (Intel Xeon).", "melt, quench and vibrations of the glass with PET-MAD, 6 runs (105 atoms): 2,543 to 3,599 s each on 4 vCPUs (AMD EPYC).", "r²SCAN relaxation of the glass in the DFT code, 6 runs (105 atoms): 509 to 1,582 s each on 16 vCPUs (AMD EPYC, Intel Xeon).", "levels of the glass in the DFT code, once with HSE06 and twice with dielectric-dependent PBE0, 6 runs (105 atoms): 310 to 677 s each on 16 vCPUs (AMD EPYC, Intel Xeon).", "melt and quench of the insulator on the channel with PET-MAD, 10 runs (292 atoms): 1,561 to 2,858 s each on 16 vCPUs (AMD EPYC).", "r²SCAN relaxation of the stack in the DFT code, 10 runs (382 atoms): 406 to 1,367 s each on 16 vCPUs (AMD EPYC, Intel Xeon)."]}